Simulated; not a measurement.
{"formula": "PtCr2O8", "space_group": "C2/m", "property": "lattice thermal conductivity", "of": {"temperature_K": 600}, "method": {"name": "the phonons' Boltzmann equation with three-phonon, four-phonon and isotope scattering, and wave-like tunnelling between branches, on forces from r²SCAN+rVV10", "program": "The DFT code, phono3py 4.13 and FourPhonon 1.3, with our own scripts for the force constants", "known_error": "Our test against measurement left out runs that failed such a check."}, "notes": ["The crystal is taken as perfectly ordered, and any mixing of its elements on one kind of site, as in a solid solution, would usually lower the conductivity, and greatly if their masses differ widely.", "An element's sites are numbered in the order in which the structure lists them.", "Wavevectors q are in the reciprocal axes of the conventional cell.", "The values leave out spin–orbit coupling."], "caution": "Some of these results are doubtful; see the notes after them.", "structure": {"cell": {"a": 8.384, "b": 5.516, "c": 5.968, "beta": 88.48}, "sites": [["Pt", "2a", 0, 0, 0], ["Cr", "4i", 0.3583, 0, 0.2491], ["O", "4i", 0.2307, 0, 0.04], ["O", "4i", 0.2732, 0, 0.4844], ["O", "8j", 0.0238, 0.251, 0.7658]], "relaxed_in": "r²SCAN+rVV10", "starting_structure": "a calculated one, made by putting other elements into a structure from the Materials Project or the Crystallography Open Database and relaxing it with the learned potential PET-OMat"}, "values": {"conductivity_W_per_m_K": null}, "ground_state": {"method": "r²SCAN+rVV10", "program": "dft", "energy_above_hull_meV_per_atom": 27, "magnetic_order": "none"}, "notes_on_the_results": {"notes": ["The conductivity isn't settled, since much of the heat would pass by tunnelling between modes, which this method overestimates in a crystal of weakly bound layers, chains or molecules.", "The solution itself came to 1.77 W/(m K), as a mean over directions. That and the figures below may be far off, and count as no values. The force constants were fitted to the forces in 128 randomly displaced supercells, with Born charges found by perturbation theory with r²SCAN.", "By direction, the solution came to 1.36 W/(m K) along a, 3.20 along b and 0.74 along c. The lowest isn't settled, since much of it is tunnelling between modes, which this method overestimates across weakly bound layers or chains.", "The heat capacity is 2.93 MJ/(m³ K). In displacements as large as classical thermal motion's, the cubic forces are 19% of the harmonic ones. The strongest bonds set that figure, which says little of a loosely held atom. Over all the modes, most of which carry little heat, the phonons' widths are on average 6.6% of their frequencies, and would be 3.4% without four-phonon scattering. Four-phonon collisions make 41% of the scattering of those that carry the heat.", "Half of the heat is carried by phonons below 57 cm⁻¹, and nine tenths below 286, in a spectrum that reaches 1091 and whose widest gap runs from 532 to 747. Half is carried by free paths of over 5.1 nm, in modes that hold 1.4% of the heat capacity. Half is carried by phonons that are faster than 2.6 km/s, and half by those that live longer than 1.9 ps. These medians follow whichever modes still carry the heat, so more scattering can raise them.", "By frequency, in steps of 50 cm⁻¹ from zero, the shares of the heat are 44, 30, 8, 4, 3, 2, 2, 2, 0 and 1%, with 4% above 500. By branch, counted from the lowest at each wavevector, the first 6 carry 23, 22, 29, 6, 2 and 1%, and the other 27 together 17%.", "These are the 8 modes with the largest shares of the heat on this mesh of 810 wavevectors, each with its number of equivalent wavevectors, its frequency, speed and lifetime, and their joint share: branch 3 at q = (0, 1/9, 0), ×2, 38 cm⁻¹, 5.5 km/s, 13 ps, 4.1%; branch 1 at q = (0, 1/9, 0), ×2, 14 cm⁻¹, 2.4 km/s, 52 ps, 3.0%; branch 3 at q = (0, 1/9, 1/9), ×4, 42 cm⁻¹, 5.1 km/s, 5.2 ps, 2.3%; branch 3 at q = (1/5, 0, 0), ×2, 32 cm⁻¹, 4.0 km/s, 8.4 ps, 1.7%; branch 3 at q = (0, 0, 1/9), ×2, 17 cm⁻¹, 3.3 km/s, 16 ps, 1.6%; branch 1 at q = (0, 1/9, 1/9), ×4, 20 cm⁻¹, 2.5 km/s, 14 ps, 1.5%; branch 2 at q = (0, 0, 1/9), ×2, 15 cm⁻¹, 3.0 km/s, 19 ps, 1.5%; branch 3 at q = (1/5, 1/9, −1/9), ×4, 55 cm⁻¹, 4.4 km/s, 4.6 ps, 1.5%. The modes nearest Γ also stand for the longer waves that the mesh misses, so their shares, and those of the lowest frequencies, depend on the mesh. The four-phonon rates are sampled at random, so the lifetime and share of a mode that is scattered mostly that way can be far off.", "It would be 90% higher without four-phonon scattering, the same with one isotope of each element, and 3% lower by relaxation times, which treat every collision as resisting the flow. The rise without four-phonon scattering is more than those collisions' share suggests, partly since it rests on modes with little other scattering, which are sampled coarsely. Tunnelling between modes gives 24% of it, or 0.42 W/(m K), which is left out of the shares of the heat above. Our own correction for the longest sound waves, which phono3py's mesh samples poorly, gives 8% of the conductivity. In grains of 100 nm, whose walls scatter every phonon, it is 1.60 W/(m K), or 90% as much. That includes 0.43 W/(m K) of tunnelling, which was calculated again with the walls' scattering added to the modes' widths. Of the heat in those grains, tunnelling aside, half is carried below 64 cm⁻¹ and nine tenths below 304, and the lowest three branches carry 70%. Tunnelling isn't calculated again for the mean values without four-phonon scattering and with one isotope of each element, but is held at 0.42 W/(m K).", "By the fitted force constants, the lowest optical mode at Γ is 70 cm⁻¹, with 93% of its kinetic energy on O (88% on O3); and the lowest mode of the waves that double the cell, at the zone-boundary point q = (1, 0, 0), is 26 cm⁻¹, with 88% of its kinetic energy on O (76% on O3) and 12% on Cr. Under 40 cm⁻¹ the fit can be off by tens of cm⁻¹, and can hide a weak instability. A mode can be low because its atoms are heavy, so these shares needn't show which atom is held most loosely.", "At 600 K its phonons are strongly damped. Heat then also shifts their frequencies, which is left out, and can change the value by a third or more.", "A separate calculation of its harmonic spectrum, by frozen waves, found no imaginary mode at its own wavevectors.", "The remaining notes are on the crystal's structure and ground state.", "In our tests on compounds of Rh, Ir, Pd, Pt or Au with oxygen or a halogen, so narrow a gap in r²SCAN+rVV10 was typically 45 to 65% narrower than HSE06's, which may itself be too wide."]}, "run_times": {"this_property": ["Drawing of randomly displaced supercells: 2 s on 4 vCPUs (AMD EPYC).", "r²SCAN+rVV10 single point, 120 runs: from 5 s (55 atoms, 8 k-points) to 22 s (55 atoms, 3×3×3 k-mesh) on 16 vCPUs (AMD EPYC), summing to 21 min.", "r²SCAN+rVV10 single point, 12 runs (33 atoms, 12 k-points): 15 to 18 s each on 4 vCPUs (AMD EPYC), summing to 3.4 min.", "r²SCAN DFPT permittivity and Born charges with their ground state (11 atoms, 180 k-points, further k-points of its own for the field's response): 12 s on 16 vCPUs (AMD EPYC).", "phono3py and FourPhonon, phonon Boltzmann transport with three-phonon scattering and randomly sampled four-phonon processes, after a fit of force constants to given forces (11 atoms, 810 three-phonon q-points): 6.8 min on 16 vCPUs (AMD EPYC).", "Together these used 7.8 vCPU-hours."]}}